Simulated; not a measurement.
{"formula": "Ba3ThTe7", "space_group": "Imm2", "property": "electric field gradients and quadrupole couplings", "method": {"name": "r²SCAN+rVV10", "program": "dft", "known_error": "In our tests on 74 crystals, 83 quadrupole couplings of various elements lay typically 10% from the measured ones, and within 25% four times in five, though small ones can be far off."}, "notes": ["The gradients are for atoms at rest. Vzz is the tensor's principal value of largest size. A coupling is the size of eQVzz/h, for the isotope's tabulated quadrupole moment Q (Stone, IAEA, INDC(NDS)-0833, 2021). A site's number counts its element's sites in the structure's order.", "Spin–orbit coupling is left out, which can move the gradients at and beside Th and Te. In our tests it moved some heavy elements' by next to nothing, and Bi's in Bi₂Se₃ by over half.", "We haven't compared a gradient at Th with measurement, so the known error doesn't cover it."], "caution": "The crystal's structure or ground state is in some doubt; see the notes after the results.", "structure": {"cell": {"a": 6.263, "b": 13.272, "c": 10.156}, "sites": [["Ba", "2a", 0, 0, 0], ["Ba", "4d", 0, 0.2609, 0.2886], ["Th", "2b", 0, 0.5, 0.9027], ["Te", "2a", 0, 0, 0.3457], ["Te", "4c", 0.2785, 0, 0.6935], ["Te", "4d", 0, 0.2639, 0.9449], ["Te", "4d", 0, 0.396, 0.6103]], "relaxed_in": "r²SCAN+rVV10", "starting_structure": "a calculated one, made by putting other elements into a structure from the Materials Project or the Crystallography Open Database and relaxing it with the learned potential PET-OMat"}, "values": {"sites": {"Ba1": {"Vzz_1e21_V_per_m2": 0.69, "asymmetry": 0.6, "Vzz_axis": "along a", "isotope": "137Ba", "quadrupole_coupling_size_MHz": 3.94, "highest_NQR_line_MHz": 2.09}, "Ba2": {"Vzz_1e21_V_per_m2": 3.24, "asymmetry": 0.45, "Vzz_axis": "towards a neighbouring Te", "isotope": "137Ba", "quadrupole_coupling_size_MHz": 18.5, "highest_NQR_line_MHz": 9.56}, "Th": {"Vzz_1e21_V_per_m2": -8.94, "asymmetry": 0.29, "isotope": "229Th", "quadrupole_coupling_size_MHz": 672, "highest_NQR_line_MHz": 198}, "Te1": {"Vzz_1e21_V_per_m2": 5.12, "asymmetry": 0.31}, "Te2": {"Vzz_1e21_V_per_m2": 78.3, "asymmetry": 0.19}, "Te3": {"Vzz_1e21_V_per_m2": -3.94, "asymmetry": 0.65}, "Te4": {"Vzz_1e21_V_per_m2": 74.5, "asymmetry": 0.12}}}, "ground_state": {"method": "r²SCAN+rVV10", "program": "dft", "energy_above_hull_meV_per_atom": 27, "magnetic_order": "none"}, "notes_on_the_results": {"notes": ["The remaining notes are on the crystal's structure and ground state.", "In r²SCAN+rVV10, a gap as narrow as this crystal's is often half the real one, or less."]}, "run_times": {"this_property": ["r²SCAN+rVV10 single point with electric field gradients (11 atoms, 96 k-points): 71 s on 4 vCPUs (Intel Xeon)."]}}